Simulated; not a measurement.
{"formula": "Ni21InB20", "space_group": "Pm-3m", "property": "a calculation that gave no result", "of": {"calculation": "the vibrations' shifts with pressure"}, "method": {"name": "the vibrations' shifts with pressure, for the crystal as relaxed in r²SCAN", "program": "dft"}, "structure": {"cell": {"a": 7.114}, "sites": [["Ni", "3c", 0, 0.5, 0.5], ["Ni", "6e", 0.2677, 0, 0], ["Ni", "12j", 0.5, 0.2102, 0.2102], ["In", "1b", 0.5, 0.5, 0.5], ["B", "8g", 0.2072, 0.2072, 0.2072], ["B", "12i", 0, 0.3017, 0.3017]], "relaxed_in": "r²SCAN", "starting_structure": "a measured one from the Crystallography Open Database"}, "ground_state": {"method": "r²SCAN", "program": "dft", "energy_above_hull_meV_per_atom": 5, "magnetic_order": "none"}, "notes_on_the_results": {"notes": ["It was stopped before it finished."]}, "run_times": {"this_calculation": ["r²SCAN relaxation in a fixed cell, 3 runs (42 atoms, 256 k-points): from 47 s (3 steps) to 79 s (5 steps) on 16 vCPUs (Intel Xeon), summing to 3.1 min.", "r²SCAN DFPT Γ-point phonons with their ground state, unfinished (42 atoms, 256 k-points): 5.0 h on 16 vCPUs (Intel Xeon).", "Together these used 81 vCPU-hours."]}}